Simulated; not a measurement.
{"formula": "TiFe4Au", "space_group": "F-43m", "property": "optical response and colour of a metal", "method": {"name": "r²SCAN", "program": "dft", "known_error": "In our tests on 21 metals, its reflectance near 633 nm missed the measured one by 4 percentage points in the median, but by 19 to 28 in copper, TiN and AuAl₂, and in an earlier test by 38 in VN."}, "notes": ["The spectrum is that of independent particles, without local fields or spin–orbit coupling. The free electrons' damping isn't calculated, but taken as 0.1 eV. The transitions between bands are smeared by 0.1 eV, and their lifetimes, which would smooth peaks and dips, are left out.", "A reflectance is a flat surface's at normal incidence, and the colour is that of its mirror reflection in daylight. They and ε are means over polarisations. The film is free-standing and has that mean ε, and the sunlight is AM1.5G. The sphere is far smaller than the wavelength, and a value for a range is a mean over photon energy.", "These are the figures of the magnetic order that is given, and can change much with that order. The plasma energy and colour can be far off if the moments are false.", "The lowest plasmon is taken as the first energy at which ε₁ rises through zero with an ε₂ under 2, or under 5 if that zero is sharp. The strongest peak of energy loss can lie far higher. Over 8 eV ε₁ often grazes zero, so the plasmon can be many eV wide, and another zero could have counted. Its energy hasn't been tested against measurement.", "The remaining notes are on the crystal's structure and ground state.", "r²SCAN puts the magnetic metals Cr, Fe and Co too low in energy beside many of their compounds, so one that has been made can seem unstable, most of all where that element is among its competing phases.", "r²SCAN can give a metal moments that are too large, or that the real one lacks, and can choose the wrong order."], "structure": {"cell": {"a": 6.859}, "sites": [["Ti", "4a", 0, 0, 0], ["Fe", "16e", 0.6263, 0.6263, 0.6263], ["Au", "4c", 0.25, 0.25, 0.25]], "relaxed_in": "r²SCAN", "starting_structure": "a calculated one from the Alexandria database"}, "values": {"unscreened_plasma_energy_of_free_electrons_eV": 3.42, "lowest_plasmon_eV": 11.74, "interband_onset_eV": null, "reflectance_percent": {"450 nm": 55, "550 nm": 59, "633 nm": 61, "650 nm": 62}, "permittivity_at_633_nm": {"ε1": -5.2, "ε2": 24}, "interband_ε2": {"0.5 eV": 77, "0.75 eV": 74, "1 eV": 60, "1.25 eV": 36, "1.5 eV": 39, "2 eV": 23, "3 eV": 15, "5 eV": 6.9}, "plasmonic_quality_−ε1/ε2_at_633_nm": 0.22, "colour_CIELAB": {"L*": 81, "a*": 0, "b*": 4, "C*": 4}, "sunlight_absorbed_by_an_opaque_piece_percent": 37, "daylight_through_a_10_nm_film_percent": 20, "absorption_of_a_small_sphere_in_water_um2_per_um3": {"400 to 700 nm": 14, "700 to 1350 nm": 3.8}, "mean_interband_ε2_from_800_to_2500_nm": 58}, "ground_state": {"method": "r²SCAN", "program": "dft", "energy_above_hull_meV_per_atom": 69, "magnetic_order": "ferrimagnetic"}, "notes_on_the_results": {"notes": ["The mean ε₁ first rises through zero at 0.33 eV, but with an ε₂ of 68 that is too damped to count as a plasmon. The lowest zero that is sharp, or has little loss, is the plasmon at 11.74 eV.", "Up to 8 eV, the mean ε₂ of the transitions between bands has local peaks of 90 at 0.6 eV and 6.4 at 6.2 eV. It is already over 1 at 0.3 eV, the lowest energy that is looked at, so no onset is given. A clear window, in which it stays under 1 just above the plasmon, is looked for only where the plasmon lies under 5 eV.", "The absorption of a small sphere of it in water has no strong, clear peak between 0.5 and 5 eV, but rises to 77 μm² per μm³ by 5 eV. The sphere's plasmon needs ε₁ near −3.5 and a small ε₂."]}, "run_times": {"this_property": ["r²SCAN single point with independent-particle optics (6 atoms, 10×10×10 k-mesh, 104 bands, k·p interpolation between the k-points, spin-polarised): 87 s on 4 vCPUs (AMD EPYC)."]}}